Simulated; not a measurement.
{"formula": "Bi2Te3", "space_group": "R-3m", "property": "a dopant's or impurity's charge states, levels and formation energy", "of": {"defect": "B on Bi's site"}, "series": ["Guests on Bi's site in Bi2Te3 (R-3m)", "B on Bi's site in different crystals"], "results": {"r²SCAN+rVV10": {"method": {"name": "r²SCAN+rVV10 supercell at one k-point, searched from several starting structures in PBEsol, corrected for its size, and set against HSE06's band edges, with the energies of the states that are stable or nearly so from a larger supercell of 95 atoms at four k-points", "program": "VASP 6.6.1 for the supercells and the alignment of the band edges, and our DFT code for the host's permittivities, gap in HSE06 and competing phases, with our own scripts for the search, the relaxations and the size correction", "known_error": "As it's run here, against 16 measured levels of s and p elements on a site (12 in Si or Ge), this method was 0.09 eV off on average, or 7% of the gap (34% at worst), where guessing mid-gap is 31% off. That passed our mark. It gave no value for 2 more. For impurities of all sorts it missed our pass mark in Ge, since it lacked over a fifth of the levels and it often mistook the change from one guest to another: 29 levels were 24% of the gap off on average, and mostly too high. The tests of the method as it's run here weren't blind: the calculation, and our rules for which values count, were refined after results on those cases had been seen, though nothing was fitted to them. Formation energies were checked only for 8 interstitial 3d metals in Si, and were 0.43 eV (16%) from measured ones on average, and mostly too low.", "formation_energies": "They are VASP's, all shifted by under 0.01 eV, which is our DFT code's difference from it on single points at a charge of 0, each with its own elements. That is because VASP's PAW files here are lighter."}, "values": {"host_band_gap_in_HSE06_eV": 0.84, "stable_charges": [0], "further_charges_may_be_stable": true, "transition_levels": [], "formation_energy_with_fermi_level_at_valence_band_top_eV": {"0": 1.67, "-1": 2.58, "-2": 3.64}, "formation_energy_with_fermi_level_in_mid_gap_eV": 1.67, "growth_for_these_energies": {"favours_the_defect": "most", "chemical_potentials_from_elements_at_0_K_eV": {"B": 0.0, "Bi": -0.67}, "in_equilibrium_with": ["elemental B", "elemental Te"]}}, "bader_charges": {"method": "Bader's partition of r²SCAN+rVV10's density in our DFT code, on VASP's structures and spins, in units of e. They are usually much smaller than formal charges.", "by_the_cell's_charge": {"0": {"guest": 0.01, "atom_that_it_replaces": 0.74, "nearest_neighbours": [{"element": "Te", "count": 3, "mean_charge": -0.24, "in_the_perfect_crystal": -0.42}]}}}, "second_code": {"method": "Our DFT code repeated the stable states in r²SCAN+rVV10 as single points on VASP's structures and spins, with its own PAW files and its own energies of the elements. It then searched each for a lower electronic state, with the spin free and the atoms held. The structures, the band edges, any change in a larger supercell and any hydrogen-like estimate are taken from the first calculation, so those aren't checked.", "formation_energy_from_the_elements_in_mid_gap": {"VASP_eV": 2.34, "dft_eV": 2.34, "difference_as_percent": -0.1}, "search_by_charge": {"0": "It found no state more than 0.05 eV lower."}}}, "HSE06": {"method": {"name": "HSE06 supercell at one k-point, with the atoms relaxed from where r²SCAN+rVV10 left them after a search in PBEsol, and corrected for its size, with r²SCAN+rVV10's changes of energy in a larger supercell of 95 atoms at four k-points", "program": "Our DFT code, after the semilocal runs in VASP 6.6.1, with our own scripts for the search, the relaxations and the size correction", "known_error": "As it's run here, against 18 measured levels of s and p elements on a site (13 in Si or Ge), this method was 0.08 eV off on average, or 9% of the gap (36% at worst), and mostly too high, where guessing mid-gap is 32% off. That passed our mark. For impurities of all sorts it missed our pass mark in Ge, since it lacked over a fifth of the levels and it often mistook the change from one guest to another: 30 levels were 24% of the gap off on average, and mostly too high. The tests of the method as it's run here weren't blind: the calculation, and our rules for which values count, were refined after results on those cases had been seen, though nothing was fitted to them."}, "values": {"host_band_gap_eV": 0.86, "stable_charges": [0], "further_charges_may_be_stable": true, "transition_levels": []}}, "DD-RSH-CAM": {"method": {"name": "DD-RSH-CAM supercell at one k-point, with the atoms relaxed from where r²SCAN+rVV10 left them after a search in PBEsol, and corrected for its size, with r²SCAN+rVV10's changes of energy in a larger supercell of 95 atoms at four k-points", "program": "Our DFT code, after the semilocal runs in VASP 6.6.1, with our own scripts for the search, the relaxations and the size correction", "known_error": "As it's run here, against 16 measured levels of s and p elements on a site (13 in Si or Ge), this method was 0.10 eV off on average, or 10% of the gap (42% at worst), and mostly too high, where guessing mid-gap is 31% off. That passed our mark. It gave no value for 2 more. For impurities of all sorts it missed our pass mark in Ge, since it lacked over a fifth of the levels and it often mistook the change from one guest to another: 30 levels were 23% of the gap off on average, and mostly too high. The tests of the method as it's run here weren't blind: the calculation, and our rules for which values count, were refined after results on those cases had been seen, though nothing was fitted to them."}, "values": {"host_band_gap_eV": 0.7, "stable_charges": [0], "further_charges_may_be_stable": true, "transition_levels": []}}}, "agreement": "The functionals r²SCAN+rVV10, HSE06 and DD-RSH-CAM agree that this defect stays neutral, with no donor or acceptor level. Further charges may be stable in each. These results aren't independent: the hybrids start from r²SCAN+rVV10's structures and spins, or from each other's, and try no other charge, and r²SCAN+rVV10 takes HSE06's band edges.", "formation_energy_from_the_elements_in_mid_gap": {"about": "The guest comes from its element at 0 K, and any atom that it replaces returns to its own, so no compound limits their chemical potentials. The Fermi level is in the middle of HSE06's gap, and each method has its own lowest charge there. The elements have r²SCAN's structures and magnetic orders in each method, but for weak moments and moves worth under 0.05 eV, and any change that r²SCAN found in a larger supercell is added in each. Unless it's noted otherwise, the r²SCAN and rev-vdW-DF2 values are VASP's, shifted by our DFT code's difference from it on single points in r²SCAN. The HSE06 value comes from the same code and supercells as its levels, with no dispersion forces. The rev-vdW-DF2 value comes from single points in VASP on r²SCAN's structures and spins, at each charge within 0.5 eV of the lowest in r²SCAN. HSE06's and rev-vdW-DF2's formation energies haven't been checked against measurements.", "r²SCAN+rVV10": {"program": "VASP, shifted towards our DFT code", "charge": 0, "energy_eV": 2.34}, "HSE06": {"program": "our DFT code", "charge": 0, "energy_eV": 2.27, "by_charge_with_fermi_level_at_valence_band_top_eV": {"0": 2.27}}, "rev-vdW-DF2": {"program": "VASP, shifted towards our DFT code", "charge": 0, "energy_eV": 2.42}, "agreement": {"on_the_sign": "they agree", "spread_eV": 0.15, "spread_as_percent_of_the_mean_size": 6}}, "explaining_quantities": {"about": "These are for the first supercell, and the charges that came out stable, except those whose energy is only an estimate. Each functional relaxes from the last one's structure, and stops once it's predicted to gain under 8 meV more (16 in r²SCAN, after its first step), so distances may be a few hundredths of an Å off its own minimum, or still the last one's. One k-point can split bonds that should be equal, by as much as 6% for a soft centre in a narrow gap, and so a splitting of that size doesn't show a real distortion. A guest's move off its site may be false too. Orbitals are Kohn–Sham ones at the supercell's one k-point, which misses the band edges, and count from that functional's own valence-band top with no correction for the cell's charge, so they aren't transition levels. The nearest atoms needn't all be bonded.", "host_band_edges_on_r²SCAN+rVV10's_structure_with_the_mean_potentials_aligned": {"r²SCAN+rVV10": {"valence_band_top_eV": 0.0, "conduction_band_bottom_eV": 0.66}, "HSE06": {"valence_band_top_eV": -0.18, "conduction_band_bottom_eV": 0.66}}, "host_static_permittivity_in_r²SCAN_principal_values": [23.5, 102.9, 102.9], "r²SCAN+rVV10": {"moments_and_shares": "within VASP's atomic spheres", "nearest_atoms_of_the_replaced_atom_Å": {"Te": [3.05, 3.08, 3.11, 3.26, 3.27, 3.28]}, "by_charge": {"0": {"no_atom_moved_in_this_functional": true, "nearest_atoms_Å": {"Te": [2.19, 2.19, 2.2, 4.16, 4.19, 4.22]}, "guest_off_its_site_Å": 1.29, "largest_move_of_a_host_atom_Å": 0.41, "the_cell's_moment_μB": 0, "highest_filled_orbital": {"eV": -0.34, "percent_on_the_guest": 1}, "lowest_empty_orbital": {"eV": 0.82, "percent_on_the_guest": 13}}}}, "HSE06": {"moments_and_shares": "Hirshfeld's and Voronoi's, in our DFT code", "nearest_atoms_of_the_replaced_atom_Å": {"Te": [3.05, 3.07, 3.09, 3.25, 3.27, 3.27]}, "by_charge": {"0": {"nearest_atoms_Å": {"Te": [2.19, 2.19, 2.2, 4.19, 4.2, 4.22]}, "guest_off_its_site_Å": 1.28, "largest_move_of_a_host_atom_Å": 0.41, "the_cell's_moment_μB": 0, "highest_filled_orbital": {"eV": -0.32, "percent_on_the_guest": 1}, "lowest_empty_orbital": {"eV": 1.14, "percent_on_the_guest": 16}}}}, "DD-RSH-CAM": {"moments_and_shares": "Hirshfeld's and Voronoi's, in our DFT code", "nearest_atoms_of_the_replaced_atom_Å": {"Te": [3.05, 3.08, 3.11, 3.26, 3.27, 3.28]}, "by_charge": {"0": {"no_atom_moved_in_this_functional": true, "nearest_atoms_Å": {"Te": [2.19, 2.19, 2.2, 4.16, 4.19, 4.22]}, "guest_off_its_site_Å": 1.29, "largest_move_of_a_host_atom_Å": 0.41, "the_cell's_moment_μB": 0, "highest_filled_orbital": {"eV": -0.35, "percent_on_the_guest": 2}, "lowest_empty_orbital": {"eV": 0.95, "percent_on_the_guest": 16}}}}}, "structure": {"host": {"relaxed_in": "r²SCAN+rVV10", "relaxed_by": "our DFT code", "cell": {"a": 4.395, "c": 31.38}, "sites": [["Bi", "6c", 0, 0, 0.3984], ["Te", "3a", 0, 0, 0], ["Te", "6c", 0, 0, 0.2137]], "starting_structure": "a measured one from the Crystallography Open Database"}, "defect_in_r²SCAN+rVV10": {"supercell_vectors_Å": [[-10.987, 3.806, 0.0], [-2.197, 6.344, -10.46], [-2.197, -8.881, -10.46]], "the_16_nearest_atoms_from_the_guest_by_charge_Å": {"0": [["Te", -1.88, -1.08, 0.3], ["Te", 1.87, -1.1, 0.32], ["Te", 0.02, 2.18, 0.31], ["Te", 0.02, -2.47, 3.35], ["Te", 0.02, -2.46, -3.4], ["Te", -2.17, 1.36, 3.35], ["Te", -2.16, 1.29, -3.41], ["Te", 2.22, 1.34, -3.38], ["Te", 2.26, 1.35, 3.35], ["Bi", 4.33, 0.11, -1.33], ["Bi", -4.34, 0.11, -1.36], ["Bi", -2.08, -3.8, -1.4], ["Bi", -2.25, 3.75, -1.34], ["Bi", 2.16, -3.83, -1.37], ["Bi", 2.27, 3.77, -1.37], ["Bi", 0.05, 0.07, 5.02]]}}}, "notes": {"on all the methods": ["Charges from 0 to −2 were calculated, in a supercell of 50 atoms whose images lie 11.6 Å apart. There, at one mean-value k-point, away from Γ, VASP relaxed 47 defect structures with PBEsol, and then, with r²SCAN+rVV10, the best at each charge that the defect held. A relaxation stops, often at its first step in the second functional, once it is predicted to gain under 4 meV more in the first or 8 meV in the second (16 after its first step), and that gain is counted. One that runs out of steps may have up to 50 meV left. The size correction (after Kumagai and Oba) uses a static permittivity of 23 to 103 by axis. Of the structures in PBEsol, 28 began from random distortions, at charges of 0, −1 and −2, and one of these came to no usable end. Where PBEsol left other forms near the best there, the lowest few were relaxed in r²SCAN+rVV10 too. That stage found no clearly lower state that is counted.", "No run was made at a positive charge, since the search stops where PBEsol shows no level of the defect's own for more holes, so such a state isn't ruled out.", "Only the nearest neighbours are listed, so longer bonds may be left out.", "Every value leaves out spin–orbit coupling, which in r²SCAN+rVV10 narrows the host's gap by 0.60 eV (88%).", "The host was relaxed with its symmetry kept. On a coarser k-mesh that both codes took, VASP's gap with the supercell's PAW files differs from our DFT code's in HSE06 by −0.060 eV (−7.1%), and in DD-RSH-CAM by −0.023 eV (−3.4%). The conduction-band bottom is set by our DFT code's gap, so depths below it from VASP's cells would change by as much against VASP's own.", "DD-RSH-CAM's share of exact exchange comes from the electronic permittivity in r²SCAN, and wasn't made self-consistent. Fitted to the screening in the random-phase approximation on r²SCAN's bands, its inverse range is 1.16 Å⁻¹.", "Spin–orbit coupling closes the host's gap in r²SCAN, or nearly does, and may invert its bands, so that gap's change may understate how far the edges move.", "The search can still miss a lower structure. In 91 settled defects of a random sample, twelve further random starting structures at each charge that they held lowered the least energy at some Fermi level by over 0.1 eV in 11, in r²SCAN's first supercell. The median of those falls was 0.4 eV (17% of the gap), and the largest 1.9 eV. Counting unstable charges too, 27 of 424 states fell by over 0.1 eV. This record's values include no such further random structures.", "To scale any error here, 0.1 eV is 12% of this crystal's gap in HSE06. The tests and other runs of ours that the methods' notes cite mostly used earlier builds of the programs."], "on r²SCAN+rVV10": ["Aligned by the mean electrostatic potential, HSE06's valence-band top lies 0.18 eV below r²SCAN+rVV10's, and its conduction-band bottom level with r²SCAN+rVV10's, whose gap is 0.66 eV with the supercell's settings. Unless it is said below, a deep level stays put while those edges move, so its depth changes by that edge's shift.", "With r²SCAN+rVV10, VASP also relaxed the states that are stable or nearly so in a larger supercell, of 95 atoms whose images lie 15.2 Å apart, and corrected them likewise. That changed their energies by −0.27 eV at 0, −0.24 eV at −1 and −0.27 eV at −2. In that cell they and the perfect crystal were last relaxed with four k-points in place of one, which by itself changed their energies by up to 0.13 eV, except that a state with a trapped or a widely spread carrier kept one, and takes that change from a state without it. The results include those changes, while the structures are the first cell's. Any other charge takes the change of the nearest one that was repeated. Counting from the valence-band top, the first cell alone gave no level in the gap. A still larger cell might move the formation energy by up to as much again, either way.", "The defect is neutral at every Fermi level, with no level in the gap. No negative state was found to be stable in the gap (though the crossing (0/−1) lies only 0.07 eV inside the conduction band).", "At a charge of 0, it has 3 Te at 2.19 Å, where Bi had 6 Te at 3.06 to 3.26 Å (of which 3 Te are now 4.19 to 4.26 Å away), and lies 1.3 Å off the site.", "At a charge of −1 and −2, where it isn't stable, the last carriers may be the band's own, which only so small a cell holds near the defect.", "The chemical potentials rest on energies at 0 K in r²SCAN+rVV10, by our DFT code, of the elements, the host and any competing phases, each relaxed within its symmetry and searched for lower magnetic states in small cells. Those phases were picked from lists of known and predicted crystals by earlier calculations and learned potentials' estimates, so one may have been missed. Unmeasured cells that seem to be only the host with a little of the guest weren't counted."], "on HSE06": ["Our DFT code then relaxed the perfect cell and three of the defect's structures in HSE06, on the same lattice but without dispersion forces. The perfect cell's atoms moved by up to 0.03 Å, which gained 0.03 eV, and the defect's structures were given the same moves beforehand. The valence-band top and the gap of 0.86 eV are HSE06's by our DFT code for the crystal's own cell, whose atoms were relaxed likewise, but on a k-mesh and with its symmetry kept. That widened the gap by 0.02 eV.", "At each structure's end our DFT code searched for a lower electronic state, with the net spin free. The atoms were held in that search, so it can miss a state that is lower only once they have moved. For the states that count it found none more than 0.03 eV lower.", "With r²SCAN+rVV10, VASP also relaxed the states that are stable or nearly so in a larger supercell, of 95 atoms whose images lie 15.2 Å apart, and corrected them likewise. That changed their energies by −0.27 eV at 0, −0.24 eV at −1 and −0.27 eV at −2. In that cell they and the perfect crystal were last relaxed with four k-points in place of one, which by itself changed their energies by up to 0.13 eV, except that a state with a trapped or a widely spread carrier kept one, and takes that change from a state without it. HSE06 wasn't run in that cell, and its energies at those charges are given the same changes. Any other charge takes the change of the nearest one that was repeated.", "The defect is neutral at every Fermi level, with no level found in the gap. No positive state was found to be stable in the gap. No negative state was found to be stable in the gap (though the crossing (0/−1) lies only 0.15 eV inside the conduction band).", "Counting from the valence-band top, the study from r²SCAN+rVV10's energies, in HSE06's gap of 0.84 eV on r²SCAN's structure, has no level in the gap.", "At a charge of 0, it has 3 Te at 2.19 Å, where Bi had 6 Te at 3.05 to 3.25 Å (of which 3 Te are now 4.19 to 4.24 Å away), and lies 1.3 Å off the site.", "The defect's own relaxation in HSE06 gained 0.01 eV at 0, 0.01 eV at −1 and 0.01 eV at −2."], "on DD-RSH-CAM": ["Our DFT code then relaxed the perfect cell and three of the defect's structures in DD-RSH-CAM, on the same lattice but without dispersion forces. The perfect cell's atoms hardly moved. The valence-band top and the gap of 0.70 eV are DD-RSH-CAM's by our DFT code for the crystal's own cell, whose atoms were relaxed likewise, but on a k-mesh and with its symmetry kept. That hardly changed the gap. DD-RSH-CAM's share of exact exchange falls from 100% at short range to 4% at long range, which is the inverse of the crystal's electronic permittivity, and is half way between at 0.4 Å.", "At each structure's end our DFT code searched for a lower electronic state, with the net spin free. The atoms were held in that search, so it can miss a state that is lower only once they have moved. For the states that count it found none more than 0.03 eV lower.", "With r²SCAN+rVV10, VASP also relaxed the states that are stable or nearly so in a larger supercell, of 95 atoms whose images lie 15.2 Å apart, and corrected them likewise. That changed their energies by −0.27 eV at 0, −0.24 eV at −1 and −0.27 eV at −2. In that cell they and the perfect crystal were last relaxed with four k-points in place of one, which by itself changed their energies by up to 0.13 eV, except that a state with a trapped or a widely spread carrier kept one, and takes that change from a state without it. DD-RSH-CAM wasn't run in that cell, and its energies at those charges are given the same changes. Any other charge takes the change of the nearest one that was repeated.", "The defect is neutral at every Fermi level, with no level found in the gap. No positive state was found to be stable in the gap. No negative state was found to be stable in the gap (though the crossing (0/−1) lies only 0.15 eV inside the conduction band).", "Counting from the valence-band top, the study from r²SCAN+rVV10's energies, in HSE06's gap of 0.8 eV, has no level in the gap.", "At a charge of 0, it has 3 Te at 2.19 Å, where Bi had 6 Te at 3.06 to 3.26 Å (of which 3 Te are now 4.19 to 4.26 Å away), and lies 1.3 Å off the site.", "The defect's own relaxation in DD-RSH-CAM gained 0.00 eV at 0, 0.01 eV at −1 and 0.01 eV at −2."]}, "run_times": ["HSE06 single point, with a search for lower states, in our DFT code (50 atoms): 787 s on 8 vCPUs (Intel Xeon).", "HSE06 relaxation, with a search for lower states, in our DFT code, 4 runs (50 atoms): 375 to 824 s each on 8 vCPUs (Intel Xeon).", "HSE06 band edges of the host in our DFT code, 2 runs (5 atoms): 8 to 13 s each on 16 vCPUs (AMD EPYC, Intel Xeon).", "HSE06 relaxation of the host's own cell in our DFT code (5 atoms): 56 s on 8 vCPUs (Intel Xeon).", "DD-RSH-CAM single point, with a search for lower states, in our DFT code (50 atoms): 620 s on 8 vCPUs (Intel Xeon).", "DD-RSH-CAM relaxation, with a search for lower states, in our DFT code, 4 runs (50 atoms): 560 to 923 s each on 8 vCPUs (AMD EPYC, Intel Xeon).", "DD-RSH-CAM band edges of the host in our DFT code (5 atoms): 8 s on 16 vCPUs (AMD EPYC).", "DD-RSH-CAM relaxation of the host's own cell in our DFT code (5 atoms): 15 s on 8 vCPUs (AMD EPYC).", "HSE06 single point of a reference in our DFT code, 2 runs (2 to 12 atoms): 16 to 18 s each on 8 vCPUs (AMD EPYC).", "r²SCAN+rVV10 single point, with a search for lower states, in our DFT code, 2 runs (50 atoms): 101 to 123 s each on 8 vCPUs (Intel Xeon).", "r²SCAN+rVV10 single point of a reference in our DFT code, 2 runs (2 to 12 atoms): 3 to 6 s each on 8 vCPUs (AMD EPYC, Intel Xeon)."]}